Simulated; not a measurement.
{"formula": "LaFeRu", "space_group": "Imma", "property": "Bader charges", "method": {"name": "r²SCAN, with Bader's analysis of the density", "program": "our DFT code", "known_error": "In our tests on over 100 crystals, our DFT code's and VASP's mean charges of an element differed by 0.01 e in the median, and by about 0.3 e at most, in perchlorates, where our DFT code's match a calculation with all the electrons."}, "notes": ["A Bader charge is not an oxidation state: in a salt it's usually smaller, and in an alloy it also counts how the atoms share the space.", "Our own script averages the atoms' charges, and gives any maximum of the density on a bond between two like atoms of a non-metal or metalloid to those atoms.", "Electrons between the atoms, as in an electride, count as an atom's unless the density has a maximum there.", "The remaining notes are on the crystal's structure and ground state.", "r²SCAN puts the magnetic metals Cr, Fe and Co too low in energy beside many of their compounds, so one that has been made can seem unstable, most of all where that element is among its competing phases.", "r²SCAN can give a metal moments that are too large, or that the real one lacks, and can choose the wrong order."], "caution": "The crystal's structure or ground state is in some doubt; see the notes after the results.", "values": {"mean_charges_e": {"La": 1.15, "Fe": -0.1, "Ru": -1.04}, "mean_basin_volumes_Å3": {"La": 20.0, "Fe": 14.9, "Ru": 20.5}}, "structure": {"cell": {"a": 5.151, "b": 5.756, "c": 7.477}, "sites": [["La", "4e", 0, 0.25, 0.6274], ["Fe", "4c", 0.25, 0.25, 0.25], ["Ru", "4a", 0, 0, 0]], "relaxed_in": "r²SCAN", "starting_structure": "a calculated one from the Alexandria database"}, "ground_state": {"method": "r²SCAN", "program": "our DFT code", "energy_above_hull_meV_per_atom": 108, "magnetic_order": "antiferromagnetic", "kind_of_order_is_decided_in_this_method": false}, "notes_on_the_results": {"notes": ["The remaining notes are on the crystal's structure and ground state.", "The magnetic order is undecided, since the lowest states are too close to rank with confidence.", "In its magnetic order, a distortion shifts atoms by up to 0.01 Å, which is averaged out in the structure that is given."]}, "run_times": {"this_property": ["Our DFT code, r²SCAN single point with Bader charges (12 atoms, 500 k-points, spin-polarised): 95 s on 16 vCPUs (Intel Xeon)."]}}